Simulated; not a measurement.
{"formula": "K2Na4Co2O5", "space_group": "P4_2/mnm", "property": "a calculation that gave no result", "of": {"calculation": "magnetocrystalline anisotropy", "settings": {"functional": "r2SCAN", "self-consistent": false}}, "method": {"name": "magnetocrystalline anisotropy, for the crystal as relaxed in r²SCAN+U (U = 2.3 eV on Co)", "program": "dft"}, "notes": ["The remaining notes are on the crystal's structure and ground state.", "In our tests on oxides, the gap in r²SCAN with a U missed measured ones by 0.5 eV on average, and was about as often too wide as too narrow.", "r²SCAN+U can choose the wrong magnetic order, or give one to a crystal that really has none."], "caution": "The crystal's structure or ground state is in some doubt; see the notes after the results.", "structure": {"cell": {"a": 6.289, "c": 10.316}, "sites": [["K", "4f", 0.3042, 0.3042, 0], ["Na", "4d", 0, 0.5, 0.25], ["Na", "4e", 0, 0, 0.2207], ["Co", "4g", 0.2139, 0.7861, 0], ["O", "2a", 0, 0, 0], ["O", "8j", 0.2158, 0.2158, 0.3358]], "relaxed_in": "r²SCAN+U (U = 2.3 eV on Co)", "starting_structure": "a measured one from the Crystallography Open Database"}, "ground_state": {"method": "r²SCAN+U", "program": "dft", "energy_above_hull_meV_per_atom": 0, "magnetic_order": "antiferromagnetic"}, "notes_on_the_results": {"notes": ["The anisotropy is not settled, since the spins' response to spin–orbit coupling comes out unstable. An unstable response may be the method's fault, or the calculated collinear order may be no minimum.", "The remaining notes are on the crystal's structure and ground state.", "The lowest calculated mixture of competing phases rests on the fitted energy of Co, with which that metal's compounds are usually off by 0.1 eV for each of its atoms, and seldom by over 0.3. Alloys and other metal-rich compounds of Co are left out in r²SCAN+U, and one of them might lower the mixture."]}, "run_times": {"this_calculation": ["r²SCAN single point with force-theorem magnetic anisotropy, stopped by an error, 3 runs (26 atoms, 32 k-points, spin-polarised): 91 s to 2.3 min each on 16 vCPUs (AMD EPYC), summing to 5.6 min."]}}